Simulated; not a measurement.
{"material": "amorphous As₃₃Sb₃₂Te₃₅", "nominal_atomic_percent": {"As": 33.0, "Sb": 32.0, "Te": 35.0}, "how_its_cells_were_made": "A learned potential (a NEP) cooled 6 melts of about 100 atoms (starting temperature 1200 K) at 0.7 to 2.1 K/ps, under 0.3 GPa, and another, PET-MAD, annealed them. VASP, in r²SCAN+rVV10 without spin, then relaxed each glass's atoms and volume at 0 K. The melts were cooled under a load, which was chosen to bring six trial glasses near their measured densities. So fast a quench leaves more disorder than a real glass has, and the composition may really crystallise or unmix.", "cell": "Number 4 of 6. One cell's values scatter about the glass's.", "atoms_in_the_cell": {"As": 34, "Sb": 32, "Te": 35}, "structure": {"method": "A learned potential's quench, last relaxed in r²SCAN+rVV10 by our DFT code.", "cubic_cell_side_angstrom": 14.727, "positions_angstrom": {"As": [[13.31, 11.93, 8.81], [11.07, 7.76, 12.21], [1.49, 8.57, 5.69], [2.35, 7.47, 8.9], [7.24, 10.13, 7.72], [4.81, 7.64, 8.42], [13.41, 14.51, 2.33], [7.47, 2.52, 7.18], [5.19, 9.28, 6.6], [10.38, 7.8, 14.59], [14.04, 9.57, 8.51], [13.4, 6.18, 9.9], [1.19, 8.5, 3.26], [1.74, 9.88, 8.71], [6.76, 14.43, 0.9], [1.58, 13.87, 9.07], [1.5, 6.4, 6.83], [9.96, 5.56, 11.94], [3.3, 14.39, 14.36], [11.74, 3.0, 2.87], [8.1, 11.63, 5.97], [13.5, 0.83, 4.6], [13.97, 9.55, 5.98], [7.81, 0.12, 13.29], [9.06, 9.82, 14.21], [0.21, 12.49, 10.62], [4.99, 12.77, 0.41], [8.42, 12.67, 1.38], [7.38, 13.33, 9.6], [11.23, 0.87, 1.74], [14.58, 0.42, 7.84], [1.89, 12.35, 14.13], [5.2, 1.81, 7.97], [0.96, 0.14, 5.61]], "Sb": [[1.13, 2.74, 8.34], [0.87, 8.27, 0.04], [2.98, 11.09, 5.72], [7.21, 5.22, 7.11], [10.76, 4.86, 1.15], [7.77, 6.65, 10.71], [0.13, 5.53, 0.91], [9.48, 14.24, 3.35], [4.18, 3.7, 11.59], [3.19, 10.32, 2.81], [14.54, 3.89, 10.66], [9.83, 2.76, 4.75], [10.66, 11.38, 6.6], [10.29, 14.12, 10.13], [11.64, 1.35, 13.4], [6.63, 9.27, 0.43], [10.27, 10.06, 2.77], [6.2, 0.92, 10.39], [1.9, 10.49, 11.32], [10.97, 5.08, 9.5], [8.84, 9.19, 11.6], [14.53, 3.2, 3.95], [14.35, 13.45, 13.15], [14.32, 8.87, 12.22], [1.96, 5.61, 11.64], [13.57, 6.37, 7.25], [7.81, 14.07, 7.07], [2.55, 0.32, 2.18], [5.62, 2.25, 4.07], [12.47, 8.79, 1.28], [5.34, 11.74, 8.83], [4.42, 5.76, 0.55]], "Te": [[4.13, 13.52, 11.38], [2.3, 6.15, 2.96], [8.03, 2.5, 2.55], [5.46, 14.15, 3.75], [4.53, 4.23, 8.84], [2.02, 4.05, 14.04], [10.66, 14.51, 7.29], [0.17, 1.51, 0.95], [8.57, 2.58, 9.61], [9.76, 7.5, 8.67], [6.21, 5.07, 13.06], [4.26, 2.63, 1.64], [0.19, 11.95, 5.34], [3.5, 7.95, 13.7], [7.14, 6.78, 1.59], [12.86, 11.07, 13.46], [11.03, 11.28, 9.97], [10.35, 8.76, 5.19], [10.07, 13.52, 13.35], [13.34, 3.59, 6.65], [2.35, 2.39, 5.25], [4.98, 5.47, 5.32], [6.01, 7.89, 4.45], [4.34, 13.64, 6.28], [12.63, 4.53, 13.73], [5.88, 11.8, 12.84], [1.03, 12.01, 1.92], [9.37, 5.45, 5.23], [2.07, 1.06, 10.77], [9.01, 2.5, 13.3], [6.92, 10.91, 2.78], [11.57, 12.32, 3.91], [12.5, 1.08, 10.65], [5.12, 9.29, 10.49], [12.35, 6.45, 2.92]]}}, "density": {"method": "The volume that VASP's r²SCAN+rVV10 gave after the learned potential's quench.", "known_error": "It was about 4% under the measured density in 32 chalcogenide glasses and films.", "g_per_cm3": 5.67}, "thermal_conductivity": {"method": "Calculated by the harmonic theory of Allen and Feldman, in r²SCAN+rVV10 without spin, by our plane-wave PAW DFT code. That relaxed the cell's atoms again at its volume, to 0.003 eV/Å, and found its force constants by perturbation theory, at 300 eV and Γ. They were interpolated to 4×4×4 wavevectors. The long-ranged forces of the Born charges are left out in this cell, where the filled and empty levels at that k-point, which may be a defect's, lie within 0.5 eV, and the levels there are smeared by 0.05 eV. A mode's diffusivity sums its couplings to the others by the heat flux, and we gave that sum's delta function a Gaussian's standard deviation of 0.32 meV, which is four spacings of the lower half of the modes. The modes have Bose–Einstein statistics, and the structure is frozen at every temperature. Anharmonicity, the long free paths of sound waves, any electrons' heat and a film's interfaces are left out.", "known_error": "It usually reads low, and it failed its check on changes. For about 35 chalcogenide glasses and films at room temperature, it gave a median of about 0.75 of the measured value, and 0.6 to 1.15 for eight in ten. Most bulk selenides read about 0.7, as did Ge₂Sb₂Te₅, the best-measured film, while one laboratory's films and two Te-rich glasses mostly read high. It followed the changes among bulk Ge–Ga–Se glasses, but among like tellurides it did worse than assuming none. Other temperatures are unchecked, and many such glasses soften or crystallise below 600 K.", "at_300_k_w_per_m_k": 0.148, "along_x_y_and_z_at_300_k_w_per_m_k": [0.144, 0.151, 0.151], "by_temperature_w_per_m_k": {"100 K": 0.14, "150 K": 0.145, "200 K": 0.147, "250 K": 0.148, "300 K": 0.148, "400 K": 0.149, "500 K": 0.149, "600 K": 0.149}}, "notes_on_the_results": {"remarks": ["1 of the 6 melts showed Bragg peaks at first, and ended amorphous only when cooled again, faster."]}, "run_times": ["r²SCAN+rVV10 relaxation, perturbation theory and Allen–Feldman sums in our DFT code (101 atoms): 2,714 s on 16 vCPUs (AMD EPYC)."]}